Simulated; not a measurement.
{"formula": "Hf2CuSi2", "space_group": "C2/m", "property": "electric field gradients and quadrupole couplings", "method": {"name": "r²SCAN", "program": "dft", "known_error": "In our tests on 74 crystals, 83 quadrupole couplings of various elements lay typically 10% from the measured ones, and within 25% four times in five, though small ones can be far off."}, "notes": ["The gradients are for atoms at rest. Vzz is the tensor's principal value of largest size. A coupling is the size of eQVzz/h, for the isotope's tabulated quadrupole moment Q (Stone, IAEA, INDC(NDS)-0833, 2021). A site's number counts its element's sites in the structure's order.", "Spin–orbit coupling is left out, which can move the gradients at and beside Hf. In our tests it moved some heavy elements' by next to nothing, and Bi's in Bi₂Se₃ by over half."], "caution": "Some of these results are doubtful; see the notes after them.", "values": {"sites": {"Hf1": {"Vzz_1e21_V_per_m2": -8.42, "asymmetry": 0.19, "isotope": "177Hf", "quadrupole_coupling_size_MHz": 686, "highest_NQR_line_MHz": 146}, "Hf2": {"Vzz_1e21_V_per_m2": 4.6, "asymmetry": 0.82, "isotope": "177Hf", "quadrupole_coupling_size_MHz": 375, "highest_NQR_line_MHz": 74.6}, "Cu": {"Vzz_1e21_V_per_m2": -2.1, "asymmetry": 0.78, "Vzz_axis": "at 68° to its shortest bond (to Si)", "isotope": "63Cu", "quadrupole_coupling_size_MHz": 11.2, "highest_NQR_line_MHz": 6.12}, "Si1": {"Vzz_1e21_V_per_m2": 3.36, "asymmetry": 0.11}, "Si2": {"Vzz_1e21_V_per_m2": 1.65, "asymmetry": 0.68}}}, "structure": {"cell": {"a": 9.87, "b": 3.808, "c": 9.469, "beta": 117.54}, "sites": [["Hf", "4i", 0.0078, 0, 0.1769], ["Hf", "4i", 0.1936, 0, 0.6053], ["Cu", "4i", 0.2878, 0, 0.1536], ["Si", "4i", 0.3594, 0, 0.935], ["Si", "4i", 0.4754, 0, 0.6116]], "relaxed_in": "r²SCAN", "starting_structure": "a calculated one from the Alexandria database"}, "ground_state": {"method": "r²SCAN", "program": "dft", "energy_above_hull_meV_per_atom": 9, "magnetic_order": "none"}, "notes_on_the_results": {"notes": ["By Löwdin's projections, Cu's d orbitals hold 9.64 electrons, and dxy + dx²−y² − (dxz + dyz)/2 − dz² is 0.00, with z along the axis of Vzz. These counts move charge from anions to cations, so they compare only between sites with like neighbours, and to about 0.03 electron. A positive imbalance makes Vzz more positive, but uneven p orbitals, which aren't counted, often outweigh it.", "At Hf1, Hf2, Si1 and Si2, a coarser mesh of k-points may change the gradient by up to a quarter, or by 0.04 × 10²¹ V/m² where it is small.", "Where the asymmetry is near 1, Vzz's sign and axis say little."]}, "run_times": {"this_property": ["r²SCAN single point with electric field gradients, 2 runs (10 atoms): 24 s (1,200 k-points) and 58 s (2,688 k-points) on 16 vCPUs (AMD EPYC).", "r²SCAN single point (10 atoms, 540 k-points): 18 s on 16 vCPUs (AMD EPYC).", "Together these used 27 vCPU-minutes."]}}